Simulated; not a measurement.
{"material": "amorphous SiO₂/largely crystalline HfO₂ with an oxide layer of 50% Ga and 50% Nb", "family": "dipole layers between amorphous silica and largely crystalline hafnia", "design": {"dopant": "Ga", "codopant": "Nb", "share": 50}, "added_cations_1e14_per_cm2": {"Ga": 3.63, "Nb": 3.63}, "method": "Learned potentials made this structure. NEP89 quenched the two films, and PET-MAD relaxed them, and then, with every mass set to 25 u, melted the middle of the stack at 5000 K, held it at 3200 K for 4.5 ps, cooled it to 1400 K in 9 ps and then to 100 K, and relaxed it. r²SCAN at 500 eV (PAW, Γ point, dipole correction) then relaxed it for up to 12 steps, towards 0.12 eV/Å. Atoms tagged 0 stayed where the potentials put them, and those tagged 2 moved as one body. The undoped stacks' and crystalline oxides' values were calculated beforehand in the DFT code, with the same PAW files. A threshold shift is the vacuum step of a blank, which is the same stack with a layer of HfO₂, less this stack's.", "check_against_measurements": "This method missed its check: for six elements, differences between mean shifts were 0.32 V off, where 0.25 was allowed and predicting no change gives 0.44. That supports a large change's direction, and not its size. The other quantities are unchecked. No measured shift was compared for Ga. No measured shift was compared for Nb.", "limits": "There is no silicon channel, gate metal or fixed charge, and the layer was put at the interface by hand. The potentials have no explicit long-range electrostatics. PET-MAD's energies favour large dipoles more than r²SCAN's do, so it probably exaggerates differences between layers. The slab's free faces can set its gap. The melt's height is fixed by an assumed volume for each oxide, which the added thickness mostly repeats.", "note": "This is one small glass. Its step scatters from glass to glass by 0.6 to 1.2 V, depending on the layer, so only the mean of many is a prediction. A state's shares are as the DFT code divides it among the atoms, and another division would give other shares.", "zero_of_the_shifts": "The blank only adds HfO₂ to HfO₂, which should shift nothing, yet its vacuum step lies 0.26 ± 0.05 V from that of the stack with no layer, for an unknown cause. So the zero of these shifts is unsure by about that much, and those from the blank were mostly more negative than the measured ones. This layer's mean shift is negative from the blank and positive from the stack with no layer, so the calculation doesn't show which way it moves a threshold.", "threshold_shift_of_all_cells_V": {"mean": -0.053, "standard_error": 0.07, "cells": 127, "mean_from_the_stack_with_no_layer": 0.209}, "r2SCAN": {"vacuum_step_hafnia_less_silica_eV": -1.351, "slab_gap_eV": 3.36, "highest_filled_state_shares": {"Si": 0.0, "O": 0.95, "Hf": 0.05, "Nb": 0.0, "Ga": 0.0}, "lowest_empty_state_shares": {"Si": 0.02, "O": 0.34, "Hf": 0.01, "Nb": 0.63, "Ga": 0.01}, "threshold_shift_V": -0.954, "largest_force_left_eV_per_angstrom": 0.096, "dopants": {"Ga": {"effective_coordination_number": 4.35, "oxygen_bond_angstrom": 1.869, "share_of_its_oxygens_on_Si": 0.18, "share_of_its_oxygens_on_Hf": 0.94}, "Nb": {"effective_coordination_number": 4.18, "oxygen_bond_angstrom": 1.873, "share_of_its_oxygens_on_Si": 0.47, "share_of_its_oxygens_on_Hf": 0.47}}, "Si_O_Si_bridges": 40, "oxygens_on_one_Si": 16, "O_O_bonds": 0}, "structure_from_the_learned_potentials": {"cell_angstrom": [10.5, 10.5, 29.0], "elements": "Si O Si Si Si O O Si O O Si O O O O O Si O Si O O O O Si O Si Si O O O O Si O O O Si Si Si O O O Si Si Si Si O Si O O O O O O Si O O Si O O O O O O O O O Si O O Si O O Hf Hf O O O O Hf O Hf O O O O O O O Hf O O O O Hf Hf O O O Hf Hf O O Hf Hf O O O Hf O O O O O O O Hf Hf O Hf O O O O O O O O Hf O Hf O Hf Hf O O Hf O Hf O Hf O Hf Hf O O O Nb O O O O Nb O O O Ga O O O O Nb Ga Ga Ga O O Nb O", "tags": "000101000001100001110101011000110100001110110110101011000011010011101011212221211122111211212222122122212211221122212211112211121211211221221111111111111111111111111111", "positions_angstrom": [[4.517, 4.554, 6.089], [3.075, 4.313, 6.782], [4.161, 9.939, 6.106], [7.26, 7.079, 13.596], [8.043, 7.101, 6.172], [4.122, 0.546, 10.154], [4.951, 3.144, 5.433], [3.866, 0.668, 8.587], [1.1, 3.578, 8.449], [8.564, 9.489, 8.538], [5.426, 1.963, 6.45], [9.5, 8.066, 10.653], [5.52, 0.523, 12.208], [9.339, 2.092, 8.177], [1.422, 2.11, 6.342], [8.844, 5.83, 5.575], [1.598, 0.598, 6.922], [3.753, 8.085, 16.432], [4.091, 1.069, 11.667], [6.869, 8.522, 10.417], [9.036, 8.365, 6.234], [4.012, 2.675, 11.675], [6.899, 2.22, 7.015], [9.721, 5.239, 14.203], [2.257, 0.732, 8.401], [5.992, 7.206, 10.91], [8.35, 9.113, 10.078], [7.51, 6.721, 7.669], [4.508, 1.939, 7.803], [8.569, 0.456, 6.28], [10.035, 4.584, 12.748], [10.483, 3.414, 11.743], [5.689, 4.797, 7.196], [7.87, 0.888, 13.083], [2.621, 10.382, 5.887], [6.006, 6.187, 7.968], [9.541, 4.578, 6.291], [8.461, 1.982, 6.796], [4.564, 7.568, 11.65], [5.805, 6.244, 9.596], [1.552, 3.501, 11.44], [9.264, 9.726, 7.07], [2.949, 3.778, 12.22], [3.313, 6.789, 12.433], [1.624, 3.633, 6.896], [9.032, 0.75, 15.311], [9.188, 0.616, 12.256], [5.227, 0.574, 5.635], [6.874, 6.527, 12.116], [0.638, 4.596, 6.032], [2.99, 0.441, 12.711], [5.017, 7.252, 7.247], [8.72, 0.015, 10.837], [3.144, 10.325, 14.231], [9.304, 4.631, 7.924], [4.519, 5.859, 5.098], [5.155, 7.275, 5.621], [0.322, 10.137, 7.115], [7.292, 8.726, 13.557], [1.22, 9.867, 10.516], [6.736, 7.377, 5.237], [8.747, 6.534, 13.995], [4.384, 8.617, 5.2], [4.37, 9.854, 7.746], [9.088, 4.088, 15.113], [9.685, 3.612, 10.357], [1.922, 1.578, 16.424], [8.979, 3.137, 5.774], [1.9, 7.422, 11.812], [10.008, 3.449, 8.809], [2.75, 3.568, 13.785], [1.046, 2.874, 15.868], [3.696, 2.904, 22.382], [1.82, 6.326, 19.754], [8.94, 1.494, 21.896], [3.698, 1.532, 23.856], [1.949, 4.022, 22.08], [6.838, 8.799, 16.485], [0.198, 2.908, 22.377], [7.395, 2.643, 20.149], [2.027, 7.217, 15.884], [8.896, 4.796, 18.44], [5.445, 1.494, 21.896], [3.694, 6.792, 23.827], [8.932, 7.739, 18.326], [0.277, 7.897, 20.185], [10.126, 1.917, 12.27], [1.951, 9.279, 22.068], [5.403, 6.695, 19.699], [5.347, 0.763, 17.794], [7.197, 4.353, 23.9], [7.411, 2.881, 16.97], [3.693, 4.35, 23.902], [0.2, 8.162, 22.348], [5.445, 5.5, 23.466], [8.945, 4.019, 22.085], [5.779, 6.128, 17.612], [3.703, 9.588, 23.886], [8.95, 0.238, 23.474], [0.257, 8.966, 18.453], [5.445, 4.02, 22.09], [0.199, 4.353, 23.895], [7.2, 8.159, 22.352], [5.482, 1.524, 19.782], [0.196, 6.792, 23.82], [5.442, 6.747, 21.874], [3.583, 2.679, 20.144], [8.827, 6.41, 19.804], [5.454, 9.277, 22.071], [1.949, 6.752, 21.87], [3.556, 7.821, 20.232], [2.146, 9.877, 18.472], [7.194, 1.534, 23.857], [0.201, 9.59, 23.886], [0.199, 1.533, 23.847], [9.075, 1.154, 19.719], [3.701, 8.16, 22.35], [7.194, 6.793, 23.828], [9.316, 2.454, 16.198], [9.706, 2.346, 18.148], [0.054, 5.407, 20.278], [7.129, 0.187, 19.755], [8.941, 6.749, 21.87], [7.203, 9.589, 23.891], [6.96, 5.409, 19.918], [1.593, 7.296, 18.009], [9.056, 10.244, 18.147], [1.948, 5.5, 23.459], [7.199, 7.912, 20.2], [7.194, 2.906, 22.383], [0.275, 2.549, 20.312], [7.406, 9.113, 18.469], [8.946, 5.5, 23.461], [1.874, 9.331, 14.472], [3.793, 5.464, 19.459], [5.452, 0.238, 23.475], [1.953, 1.496, 21.894], [10.448, 9.867, 15.112], [8.949, 9.277, 22.069], [1.952, 0.238, 23.472], [5.478, 3.248, 18.528], [2.066, 1.104, 19.806], [3.462, 3.957, 18.161], [0.272, 0.057, 19.934], [5.343, 8.45, 18.489], [3.044, 0.997, 15.391], [5.525, 7.48, 16.382], [4.24, 3.256, 16.33], [2.45, 2.017, 17.906], [6.134, 1.263, 15.025], [3.466, 5.267, 11.878], [0.564, 8.71, 11.551], [4.623, 9.666, 14.31], [2.8, 5.377, 16.453], [3.932, 0.181, 20.063], [1.993, 4.367, 15.165], [0.171, 8.313, 16.23], [3.1, 6.87, 14.021], [10.116, 9.879, 12.966], [0.766, 0.473, 16.541], [5.67, 2.143, 16.617], [10.441, 3.911, 19.084], [3.733, 9.191, 18.978], [7.257, 3.95, 18.76], [0.659, 5.719, 14.86], [1.601, 4.508, 18.604], [6.366, 10.402, 13.731], [6.154, 6.699, 14.726]]}, "structure_after_r2SCAN": {"cell_angstrom": [10.5, 10.5, 29.0], "elements": "Si O Si Si Si O O Si O O Si O O O O O Si O Si O O O O Si O Si Si O O O O Si O O O Si Si Si O O O Si Si Si Si O Si O O O O O O Si O O Si O O O O O O O O O Si O O Si O O Hf Hf O O O O Hf O Hf O O O O O O O Hf O O O O Hf Hf O O O Hf Hf O O Hf Hf O O O Hf O O O O O O O Hf Hf O Hf O O O O O O O O Hf O Hf O Hf Hf O O Hf O Hf O Hf O Hf Hf O O O Nb O O O O Nb O O O Ga O O O O Nb Ga Ga Ga O O Nb O", "tags": "000101000001100001110101011000110100001110110110101011000011010011101011212221211122111211212222122122212211221122212211112211121211211221221111111111111111111111111111", "positions_angstrom": [[4.517, 4.554, 6.089], [3.075, 4.313, 6.782], [4.161, 9.939, 6.106], [7.58, 6.911, 13.532], [8.043, 7.101, 6.172], [4.207, 0.515, 10.128], [4.951, 3.144, 5.433], [3.866, 0.668, 8.587], [1.1, 3.578, 8.449], [8.564, 9.489, 8.538], [5.426, 1.963, 6.45], [9.721, 7.946, 10.508], [5.826, 0.441, 12.084], [9.339, 2.092, 8.177], [1.422, 2.11, 6.342], [8.844, 5.83, 5.575], [1.598, 0.598, 6.922], [4.197, 7.899, 16.389], [4.388, 1.039, 11.625], [7.081, 8.436, 10.47], [9.036, 8.365, 6.234], [4.348, 2.648, 11.62], [6.899, 2.22, 7.015], [10.079, 5.09, 14.177], [2.257, 0.732, 8.401], [6.199, 7.117, 10.926], [8.548, 9.02, 10.068], [7.51, 6.721, 7.669], [4.508, 1.939, 7.803], [8.569, 0.456, 6.28], [10.434, 4.453, 12.726], [10.779, 3.29, 11.677], [5.689, 4.797, 7.196], [8.18, 0.774, 13.065], [2.621, 10.382, 5.887], [6.006, 6.187, 7.968], [9.541, 4.578, 6.291], [8.461, 1.982, 6.796], [4.805, 7.508, 11.697], [5.88, 6.217, 9.597], [1.84, 3.362, 11.305], [9.264, 9.726, 7.07], [3.21, 3.692, 12.126], [3.54, 6.699, 12.412], [1.624, 3.633, 6.896], [9.485, 0.634, 15.244], [9.507, 0.49, 12.255], [5.227, 0.574, 5.635], [7.121, 6.369, 12.063], [0.638, 4.596, 6.032], [3.309, 0.458, 12.7], [5.017, 7.252, 7.247], [9.021, -0.12, 10.843], [3.483, 10.258, 14.166], [9.304, 4.631, 7.924], [4.519, 5.859, 5.098], [5.155, 7.275, 5.621], [0.322, 10.137, 7.115], [7.594, 8.56, 13.483], [1.483, 9.729, 10.467], [6.736, 7.377, 5.237], [9.078, 6.365, 13.908], [4.384, 8.617, 5.2], [4.37, 9.854, 7.746], [9.46, 3.919, 15.071], [9.833, 3.539, 10.387], [2.322, 1.403, 16.425], [8.979, 3.137, 5.774], [2.115, 7.32, 11.813], [10.008, 3.449, 8.809], [2.979, 3.454, 13.682], [1.452, 2.706, 15.88], [4.176, 2.664, 22.361], [2.286, 6.097, 19.746], [9.419, 1.253, 21.876], [4.178, 1.292, 23.835], [2.429, 3.782, 22.059], [7.311, 8.544, 16.474], [0.677, 2.667, 22.356], [7.877, 2.416, 20.131], [2.452, 7.017, 15.897], [9.362, 4.564, 18.423], [5.924, 1.253, 21.875], [4.174, 6.551, 23.806], [9.406, 7.507, 18.31], [0.743, 7.659, 20.172], [10.445, 1.79, 12.214], [2.431, 9.038, 22.047], [5.87, 6.473, 19.68], [5.781, 0.56, 17.77], [7.676, 4.112, 23.879], [7.851, 2.659, 16.937], [4.173, 4.109, 23.881], [0.68, 7.922, 22.327], [5.924, 5.26, 23.445], [9.425, 3.779, 22.064], [6.212, 5.904, 17.596], [4.182, 9.348, 23.865], [9.429, -0.003, 23.453], [0.72, 8.745, 18.443], [5.924, 3.78, 22.069], [0.678, 4.112, 23.874], [7.679, 7.918, 22.331], [5.952, 1.286, 19.757], [0.676, 6.552, 23.799], [5.922, 6.507, 21.853], [4.049, 2.456, 20.113], [9.307, 6.179, 19.785], [5.934, 9.036, 22.05], [2.429, 6.511, 21.849], [4.028, 7.603, 20.213], [2.609, 9.661, 18.46], [7.674, 1.294, 23.836], [0.681, 9.349, 23.865], [0.678, 1.293, 23.826], [9.535, 0.928, 19.692], [4.18, 7.919, 22.329], [7.674, 6.552, 23.808], [9.753, 2.299, 16.174], [10.162, 2.122, 18.124], [0.522, 5.165, 20.262], [7.588, -0.038, 19.715], [9.42, 6.508, 21.85], [7.683, 9.348, 23.87], [7.428, 5.188, 19.896], [2.062, 7.089, 18.013], [9.517, 10.017, 18.122], [2.428, 5.26, 23.438], [7.673, 7.683, 20.177], [7.674, 2.665, 22.362], [0.76, 2.317, 20.284], [7.882, 8.876, 18.448], [9.426, 5.259, 23.44], [2.213, 9.28, 14.386], [4.262, 5.242, 19.46], [5.931, -0.003, 23.454], [2.432, 1.255, 21.874], [10.846, 9.686, 15.107], [9.429, 9.037, 22.048], [2.432, -0.002, 23.451], [5.955, 3.025, 18.528], [2.522, 0.872, 19.794], [3.933, 3.719, 18.188], [0.728, -0.174, 19.917], [5.803, 8.229, 18.47], [3.448, 0.873, 15.375], [5.962, 7.266, 16.375], [4.684, 3.06, 16.342], [2.872, 1.809, 17.902], [6.486, 1.006, 15.002], [3.689, 5.198, 11.807], [0.77, 8.578, 11.469], [4.931, 9.539, 14.18], [3.202, 5.189, 16.403], [4.399, -0.041, 20.05], [2.34, 4.208, 15.138], [0.624, 8.138, 16.234], [3.377, 6.74, 14.0], [10.418, 9.737, 12.938], [1.189, 0.28, 16.53], [6.11, 1.934, 16.588], [10.914, 3.676, 19.057], [4.197, 8.975, 18.959], [7.723, 3.727, 18.752], [0.993, 5.567, 14.873], [2.076, 4.296, 18.594], [6.663, 10.247, 13.605], [6.514, 6.506, 14.69]]}, "run_times": ["melt and quench of 2 cells with the learned potential PET-MAD, 64 runs (168 atoms): 3,096 to 5,842 s each on 4 vCPUs (AMD EPYC, Intel Xeon).", "r²SCAN relaxation, 127 runs (168 atoms): 116 to 860 s each on 16 vCPUs (AMD EPYC, Intel Xeon).", "HSE06 single point, 4 runs (168 atoms): 423 to 811 s each on 16 vCPUs (AMD EPYC, Intel Xeon)."]}